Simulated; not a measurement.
{"formula": "Zr2Co2Si", "space_group": "C2/c", "property": "optical response and colour of a metal", "method": {"name": "r²SCAN", "program": "dft", "known_error": "In our tests on 21 metals, its reflectance near 633 nm missed the measured one by 4 percentage points in the median, but by 19 to 28 in copper, TiN and AuAl₂, and in an earlier test by 38 in VN."}, "notes": ["The spectrum is that of independent particles, without local fields or spin–orbit coupling. The free electrons' damping isn't calculated, but taken as 0.1 eV. The transitions between bands are smeared by 0.1 eV, and their lifetimes, which would smooth peaks and dips, are left out.", "A reflectance is a flat surface's at normal incidence, and the colour is that of its mirror reflection in daylight. They and ε are means over polarisations. The film is free-standing and has that mean ε, and the sunlight is AM1.5G. The sphere is far smaller than the wavelength, and a value for a range is a mean over photon energy.", "The lowest plasmon is taken as the first energy at which ε₁ rises through zero with an ε₂ under 2, or under 5 if that zero is sharp. The strongest peak of energy loss can lie far higher. Over 8 eV ε₁ often grazes zero, so the plasmon can be many eV wide, and another zero could have counted. Its energy hasn't been tested against measurement.", "The remaining notes are on the crystal's structure and ground state.", "r²SCAN puts the magnetic metals Cr, Fe and Co too low in energy beside many of their compounds, so one that has been made can seem unstable, most of all where that element is among its competing phases."], "structure": {"cell": {"a": 8.816, "b": 5.017, "c": 7.071, "beta": 103.36}, "sites": [["Zr", "8f", 0.1484, 0.1405, 0.1479], ["Co", "8f", 0.1333, 0.3642, 0.5046], ["Si", "4e", 0, 0.6387, 0.25]], "relaxed_in": "r²SCAN", "starting_structure": "a calculated one from the Alexandria database"}, "values": {"unscreened_plasma_energy_of_free_electrons_eV": 2.72, "least_unscreened_plasma_energy_over_polarisations_eV": 2.25, "polarisation_of_plasmon_and_onset": "in the direction in which the crystal conducts best", "lowest_plasmon_eV": 17.6, "interband_onset_eV": null, "reflectance_percent": {"450 nm": 49, "550 nm": 57, "633 nm": 60, "650 nm": 60}, "permittivity_at_633_nm": {"ε1": -3.4, "ε2": 25}, "interband_ε2": {"0.5 eV": 78, "0.75 eV": 55, "1 eV": 41, "1.25 eV": 34, "1.5 eV": 30, "2 eV": 24, "3 eV": 15, "5 eV": 11}, "plasmonic_quality_−ε1/ε2_at_633_nm": 0.13, "colour_CIELAB": {"L*": 80, "a*": 1, "b*": 7, "C*": 7}, "sunlight_absorbed_by_an_opaque_piece_percent": 41, "daylight_through_a_10_nm_film_percent": 22, "width_of_hyperbolic_range_eV": 0.0, "absorption_of_a_small_sphere_in_water_um2_per_um3": {"400 to 700 nm": 15, "700 to 1350 nm": 4.3}, "mean_interband_ε2_from_800_to_2500_nm": 45}, "ground_state": {"method": "r²SCAN", "program": "dft", "energy_above_hull_meV_per_atom": 105, "magnetic_order": "none"}, "notes_on_the_results": {"notes": ["The free electrons' plasma energy is 2.72 eV (3.2 at 6° from c, 2.7 along b and 2.2 nearly perpendicular to the bc plane). The plasmon is given for light polarised in the direction in which the crystal conducts best. With the transitions between bands, the lowest plasmon lies at 17.60 eV, where that polarisation's ε₁ rises through zero and ε₂, with the free electrons' part, is 0.62.", "For light polarised in the direction in which the crystal conducts best, the ε₂ of the transitions between bands is already over 1 at 0.3 eV, the lowest energy that is looked at, so no onset is given. A clear window, in which it stays under 1 just above the plasmon, is looked for only where the plasmon lies under 5 eV.", "At 633 nm, by axis, ε is −11 + 25i at 5° from c, −0.89 + 25i along b and 1.5 + 27i nearly perpendicular to the bc plane. Depending on the polarisation, the reflectance runs from 57 to 66%, a contrast of 9 points.", "The absorption of a small sphere of it in water has no strong, clear peak between 0.5 and 5 eV, but rises to 48 μm² per μm³ by 5 eV. The sphere's plasmon needs ε₁ near −3.5 and a small ε₂.", "From 0.39 eV to 2.05 eV, ε₁ is negative for one polarisation and positive for another, and that is the widest of several such stretches. But to count as hyperbolic it has to be larger in size than ε₂ in both, and no such range is 0.05 eV wide. Within that stretch it comes nearest at 1.77 eV, where ε is −6.5 + 31i at 6° from c and 5.9 + 28i nearly perpendicular to the bc plane."]}, "run_times": {"this_property": ["r²SCAN single point with independent-particle optics (10 atoms, 400 k-points, 200-point k-mesh for the optics, 151 bands, k·p interpolation between the k-points): 47 s on 16 vCPUs (Intel Xeon)."]}}